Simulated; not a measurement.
{"formula": "LiAgCeBr6", "space_group": "P-31c", "property": "band gap", "method": {"name": "HSE06, without phonons or spin–orbit coupling, but for the values that name the coupling", "program": "dft", "known_error": "In our three tests on gaps that end in an empty f level, HSE06 without spin–orbit coupling lay 0 to 1.1 eV above the measured optical gap."}, "notes": ["The remaining notes are on the crystal's structure and ground state.", "r²SCAN leaves the 4f electron of trivalent Ce at the Fermi level, which can make an insulator a metal. A partly filled 4f shell has several states in r²SCAN, and a calculation can end in one that is up to 0.1 eV per atom above the lowest."], "caution": "The crystal's structure or ground state is in some doubt; see the notes after the results.", "structure": {"cell": {"a": 6.87, "c": 12.632}, "sites": [["Li", "2c", "1/3", "2/3", 0.25], ["Ag", "2b", 0, 0, 0], ["Ce", "2d", "2/3", "1/3", 0.25], ["Br", "12i", 0.0074, 0.3462, 0.125]], "relaxed_in": "r²SCAN+rVV10", "starting_structure": "a calculated one from the Alexandria database"}, "values": {"band_gap_eV": 1.98, "gap_type": "indirect, but nearly direct", "valence_top_at": "M", "conduction_bottom_at": "Γ", "least_direct_gap_eV": 2.01, "least_direct_gap_at": "M", "band_gap_with_spin_orbit_eV": 1.9}, "ground_state": {"method": "r²SCAN+rVV10", "program": "dft", "energy_above_hull_meV_per_atom": 10, "band_gap_eV": 0.89, "magnetic_order": "none"}, "notes_on_the_results": {"notes": ["The gap with spin–orbit coupling is HSE06's, less the 0.08 eV that the coupling takes from the gap in r²SCAN on this structure.", "The remaining notes are on the crystal's structure and ground state.", "Its Ce comes out tetravalent, with no moment, which is doubtful in a compound without N, O, F or Cl: in our tests Ce was trivalent in all 30 such compounds that had a gap and a measured structure, though most of their formulas ask for that. So the real crystal, if it exists, may have moments on Ce, and then a narrower gap or none, whatever the method's usual error."]}, "run_times": {"this_property": ["HSE06 single point with band energies (18 atoms, 48 k-points, bands at 4 k-points): 3.9 min on 16 vCPUs (Intel Xeon).", "r²SCAN single point, 2 runs (18 atoms): 10 s (75 k-points) and 24 s (32 k-points) on 4 vCPUs.", "r²SCAN single point with band energies (18 atoms, 48 k-points, bands at 52 k-points): 10 s on 16 vCPUs (AMD EPYC).", "r²SCAN single point with band energies (18 atoms, 48 k-points, bands at 12 k-points): 26 s on 4 vCPUs (Intel Xeon).", "r²SCAN+SOC single point with band energies (18 atoms, 48 k-points, with a search for the band edges over many further k-points): 31 s on 16 vCPUs (Intel Xeon).", "Together these used 77 vCPU-minutes.", "Of these, the runs added for a study of the band edges with spin–orbit coupling (methods run: r²SCAN, r²SCAN+SOC) used 15 vCPU-minutes.", "A calculation may also rest on runs that weren't added for it."]}}